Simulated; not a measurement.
{"formula": "TaNi3S4", "space_group": "P-43m", "property": "relaxed structure and formation energy", "method": {"name": "r²SCAN", "program": "dft", "known_error": "On magnetic metals in our tests, it missed measured formation enthalpies by 0.08 eV per atom and volumes by 2% on average. Its competing phases and elements may have used any of our builds. Put on one zero, their energies agreed within 0.13 meV per atom in nine of ten, but about one magnetic run in fifty ended in another state."}, "notes": ["A learned potential took the relaxation's first steps, and DFT finished it. No distortion of lower symmetry was looked for, except any that an order of spins or orbitals brings, so the crystal may be unstable against one.", "The values with spin–orbit coupling rest on a further run, with no atom moved and the spins started along c. All the others leave it out.", "The hull is built from a list of measured and predicted phases of these elements, in the same method. Most of those were relaxed by a learned potential and then loosely by DFT, which in a few left the potential's cell as it was.", "In our tests the cohesive energies of 22 transition metals missed by 0.4 eV per atom on average, and a compound carries its elements' errors in proportion.", "The states at the Fermi level are averaged over about 0.1 eV.", "The formation energy is relative to ferromagnetic fcc Ni, bcc Ta and orthorhombic S₈.", "Our list of phases has no other structure of this formula, so none was compared.", "Without a U, r²SCAN can turn an insulating sulfide or selenide with moments into a metal, as r²SCAN did GaV₄S₈ in our tests, though most such metals had no gap in HSE06 either.", "r²SCAN can give a metal moments that are too large, or that the real one lacks, and can choose the wrong order."], "structure": {"cell": {"a": 5.349}, "sites": [["Ni", "3c", 0, 0.5, 0.5], ["Ta", "1b", 0.5, 0.5, 0.5], ["S", "4e", 0.2513, 0.2513, 0.2513]], "relaxed_in": "r²SCAN", "before_relaxation": {"source": "a calculated one from the Alexandria database", "space_group": "P-43m", "cell": {"a": 5.377}, "sites": [["Ni", "3c", 0, 0.5, 0.5], ["Ta", "1b", 0.5, 0.5, 0.5], ["S", "4e", 0.2509, 0.2509, 0.2509]]}}, "values": {"formation_energy_eV_per_atom": -0.639, "energy_above_hull_meV_per_atom": 104, "cohesive_energy_eV_per_atom": 4.86, "band_gap_eV": 0.0, "states_at_fermi_level_per_eV_per_atom": 0.32, "unenhanced_sommerfeld_coefficient_mJ_per_K2_per_mol_of_atoms": 0.76, "density_g_per_cm3": 5.27, "volume_Å3_per_atom": 19.13, "magnetic_order": "ferromagnetic", "kind_of_order_is_decided_in_this_method": true, "net_moment_μB_per_formula_unit": 3.0, "formation_energy_with_spin_orbit_eV_per_atom": -0.638, "band_gap_with_spin_orbit_eV": 0.0, "states_at_fermi_level_with_spin_orbit_per_eV_per_atom": 0.33, "dimensions_of_bonding": 3, "is_polar": false, "nearest_neighbours_Å": {"Ta–S": 2.3, "Ni–S": 2.31}, "neighbours": {"Ni": "4 S at 2.31 Å and 2 Ta at 2.67 Å [NiS₄ tetrahedron]", "Ta": "4 S at 2.30 Å and 6 Ni at 2.67 Å [TaS₄ tetrahedron]", "S": "1 Ta at 2.30 Å and 3 Ni at 2.31 Å"}, "shortest_distances_of_other_pairs_Å": {"Ni–Ni": 3.78}, "lowest_mixture_of_other_formulas": [{"formula": "Ni3S2", "space_group": "R32", "share_of_atoms": 0.536, "formation_energy_eV_per_atom": -0.432, "structure_is_from": "the Materials Project"}, {"formula": "Ta2NiS5", "space_group": "Cmcm", "share_of_atoms": 0.286, "formation_energy_eV_per_atom": -1.07, "structure_is_from": "the Materials Project"}, {"formula": "NiTa3S6", "space_group": "P6_322", "share_of_atoms": 0.179, "formation_energy_eV_per_atom": -1.151, "structure_is_by_analogy": true}], "energy_above_that_mixture_meV_per_atom": 104}, "notes_on_the_results": {"notes": ["Through its 4 S, Ni shares edges with 2 Ta, and corners with 8 Ni (Ni–S–Ni 110°). Through its 4 S, Ta shares edges with 6 Ni.", "With spin–orbit coupling it has no gap, as the last band that the electrons could fill and the next, of both spins together, overlap by at least 0.02 eV. Without it there is none, as they overlap by at least 0.05 eV. The two overlaps come from different k-points, so a change in them needn't all be the coupling's. With so many states at the Fermi level, that doesn't mean that it is near a gap."]}, "run_times": {"relaxation_and_ground_state": ["The learned potential PET-OMat, first guess at the structure, which DFT may not use (8 atoms): 11 s on 4 vCPUs (Intel Xeon).", "r²SCAN single point, 8 runs: from 5 s (8 atoms, 5×5×5 k-mesh, light settings) to 26 s (16 atoms, 64 k-points, spin-polarised, light settings) on 4 vCPUs, summing to 91 s.", "r²SCAN single point, 2 runs (spin-polarised): 14 s (32 atoms, 32 k-points, light settings) and 27 s (16 atoms, 294 k-points) on 16 vCPUs.", "r²SCAN relaxation (8 atoms, 256 k-points, spin-polarised, 5 steps): 19 s on 4 vCPUs (AMD EPYC).", "r²SCAN relaxation (16 atoms, 294 k-points, spin-polarised, 6 steps): 2.3 min on 16 vCPUs (Intel Xeon).", "r²SCAN single point (16 atoms, 64 k-points, spin-polarised, light settings): 72 s on 4 vCPUs (AMD EPYC).", "r²SCAN single point with band energies, 4 runs (8 atoms, 256 k-points, spin-polarised): from 14 s (bands at 12 k-points) to 26 s (bands at 49 k-points) on 4 vCPUs, summing to 80 s.", "r²SCAN single point with band energies (8 atoms, 256 k-points, bands at 194 k-points, spin-polarised): 55 s on 16 vCPUs (Intel Xeon).", "r²SCAN single point with density of states (8 atoms, 128 k-points, 1,024-point k-mesh for the density of states, spin-polarised): 22 s on 4 vCPUs (AMD EPYC).", "r²SCAN+SOC single point with density of states (8 atoms, 128 k-points, 1,024-point k-mesh for the density of states): 75 s on 16 vCPUs (AMD EPYC).", "r²SCAN+SOC single point with band energies (8 atoms, 128 k-points, bands at 15 k-points): 27 s on 4 vCPUs (Intel Xeon).", "Together these used 1.7 vCPU-hours."]}}